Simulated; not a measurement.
{"formula": "Cs2SrSn2Se4", "space_group": "C2/m", "property": "spin–orbit splittings at the band edges", "method": {"name": "r²SCAN with spin–orbit coupling", "program": "dft", "known_error": "In our tests on 11 semiconductors with no atom heavier than tellurium, r²SCAN's split-off energies were typically 5% under the measured ones (in Carrier and Wei, arXiv:cond-mat/0403409), while its gaps are usually too narrow, and its spin splittings have had only one test against measurement (Sakano et al., arXiv:1205.3005)."}, "notes": ["The bands, and so the gap, were made self-consistent with spin–orbit coupling, with no atom moved.", "The crystal has an inversion, which with time reversal keeps every level twofold, so no band's spins are split.", "Coordinates of k are in the reciprocal axes of the conventional cell."], "caution": "The crystal's structure or ground state is in some doubt; see the notes after the results.", "values": {"r²SCAN_gap_without_the_coupling_eV": 1.02, "r²SCAN_gap_with_the_coupling_eV": 1.0, "valence_top_at": "near k = (0.02, 0.09, 0)", "conduction_bottom_at": "Γ", "valence_spin_splitting_meV": 0, "valence_spin_splitting_coefficient_α_eV_Å": 0, "conduction_spin_splitting_meV": 0, "conduction_spin_splitting_coefficient_α_eV_Å": 0}, "structure": {"cell": {"a": 18.177, "b": 4.234, "c": 9.081, "beta": 117.82}, "sites": [["Cs", "4i", 0.1169, 0, 0.5438], ["Sr", "2a", 0, 0, 0], ["Sn", "4i", 0.3038, 0, 0.951], ["Se", "4i", 0.1875, 0, 0.2407], ["Se", "4i", 0.4554, 0, 0.1999]], "relaxed_in": "r²SCAN+rVV10", "starting_structure": "a calculated one from the Alexandria database"}, "ground_state": {"method": "r²SCAN+rVV10", "program": "dft", "energy_above_hull_meV_per_atom": 11, "magnetic_order": "none"}, "notes_on_the_results": {"notes": ["Without the coupling, neither edge is a threefold level that lies clear of the other bands, so no split-off energy is given.", "The remaining notes are on the crystal's structure and ground state.", "At its size, the gap in r²SCAN+rVV10 is typically 20 to 40% too narrow, by our tests, and can be under half the real one."]}, "run_times": {"this_property": ["r²SCAN single point, 2 runs (9 atoms): 11 s (36 k-points) and 20 s (135 k-points) on 4 vCPUs (Intel Xeon).", "r²SCAN single point with band energies (9 atoms, 36 k-points, bands at 86 k-points): 7 s on 16 vCPUs (AMD EPYC).", "r²SCAN single point with band energies, 3 runs (9 atoms, 36 k-points): from 12 s (bands at 15 k-points) to 18 s (bands at 20 k-points) on 4 vCPUs (Intel Xeon), summing to 45 s.", "r²SCAN+SOC single point with band energies (9 atoms, 36 k-points, with a search for the band edges over many further k-points): 9 s on 16 vCPUs (AMD EPYC).", "Together these used 9.3 vCPU-minutes."]}}